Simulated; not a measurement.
{"formula": "Rb3Bi2PuS6", "space_group": "C2/m", "property": "Bader charges", "method": {"name": "r²SCAN+rVV10, with Bader's analysis of the density", "program": "our DFT code", "known_error": "In our tests on over 100 crystals, our DFT code's and VASP's mean charges of an element differed by 0.01 e in the median, and by about 0.3 e at most, in perchlorates, where our DFT code's match a calculation with all the electrons."}, "notes": ["A Bader charge is not an oxidation state: in a salt it's usually smaller, and in an alloy it also counts how the atoms share the space.", "Our own script averages the atoms' charges, and gives any maximum of the density on a bond between two like atoms of a non-metal or metalloid to those atoms.", "The values leave out spin–orbit coupling.", "The remaining notes are on the crystal's structure and ground state.", "A partly filled 5f shell has several states in r²SCAN, and a calculation can end in one that is up to 0.1 eV per atom above the lowest, with another gap and another ranking of the magnetic orders.", "r²SCAN puts the filled 5f levels of plutonium too high and the empty ones too low, so the real gap may be much wider than r²SCAN's.", "The ground state's two gaps alone don't show whether spin–orbit coupling has inverted the bands.", "With spin–orbit coupling a gap in r²SCAN+rVV10 is usually too narrow, unless the bands are inverted, so it needn't be nearer the real one than the gap without.", "r²SCAN+rVV10 can choose the wrong magnetic order, or give one to a crystal that really has none."], "caution": "The crystal's structure or ground state is in some doubt; see the notes after the results.", "structure": {"cell": {"a": 7.202, "b": 12.442, "c": 7.979, "beta": 107.58}, "sites": [["Rb", "2a", 0, 0, 0], ["Rb", "4g", 0, 0.3312, 0], ["Bi", "4h", 0, 0.1665, 0.5], ["Pu", "2d", 0, 0.5, 0.5], ["S", "4i", 0.2354, 0, 0.702], ["S", "8j", 0.2322, 0.3348, 0.6995]], "relaxed_in": "r²SCAN+rVV10", "starting_structure": "a calculated one from the Alexandria database"}, "values": {"mean_charges_e": {"Rb": 0.8, "Bi": 1.38, "Pu": 1.83, "S": -1.16}, "mean_basin_volumes_Å3": {"Rb": 27.6, "Bi": 22.4, "Pu": 21.1, "S": 32.0}}, "ground_state": {"method": "r²SCAN+rVV10", "program": "our DFT code", "energy_above_hull_meV_per_atom": 0, "magnetic_order": "antiferromagnetic"}, "notes_on_the_results": {"notes": ["The remaining notes are on the crystal's structure and ground state.", "The ground state's moments on plutonium are the spins alone, without the orbital moments that spin–orbit coupling brings. The real moments on plutonium, and their order, may be quite different, or they may vanish."]}, "run_times": {"this_property": ["Our DFT code, r²SCAN+rVV10 single point with Bader charges (24 atoms, 60 k-points, spin-polarised): 2.6 min on 16 vCPUs (Intel Xeon)."]}}